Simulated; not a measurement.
{"formula": "La2Fe2In", "space_group": "P4/mbm", "property": "magnetocrystalline anisotropy and orbital moments", "method": {"name": "r²SCAN with spin–orbit coupling, in the projected form, by second variation, summed by tetrahedra, without the spins' canting", "program": "dft", "known_error": "On 20 ferromagnetic metals in our tests, given their measured structures and orders, it had the measured easy direction for 16 and the anisotropy constant within a factor of two for 10, but another order can reverse its sign. r²SCAN has no unique form for spins that can tilt. On 60 random magnets with small cells, in the DFT code but with smearing, older PAW data and coarser k-meshes, the spin–orbit part in its multicollinear form, which we trust less, differed from the projected form's by a median of 21%, and had the other sign for 6."}, "notes": ["The anisotropy field is 2K/M, the magnetic hardness is √(K/μ₀M²), and the bound on the energy product is for a coercivity as large as that field.", "The anisotropy is for 0 K, and includes the dipolar energy. We haven't tested the orbital moments against measurements.", "The remaining notes are on the crystal's structure and ground state.", "r²SCAN puts the magnetic metals Cr, Fe and Co too low in energy beside many of their compounds, so one that has been made can seem unstable, most of all where that element is among its competing phases.", "r²SCAN can give a metal moments that are too large, or that the real one lacks, and can choose the wrong order."], "structure": {"cell": {"a": 7.417, "c": 4.367}, "sites": [["La", "4g", 0.1821, 0.6821, 0], ["Fe", "4h", 0.3893, 0.8893, 0.5], ["In", "2b", 0, 0, 0.5]], "relaxed_in": "r²SCAN", "starting_structure": "a guess, made by putting other elements into a known structure and scaling its cell"}, "values": {"anisotropy_constant_MJ_per_m3": 0.97, "anisotropy_energy_meV_per_magnetic_atom": 0.36, "easy_axis": "c", "direction_is_clear_of_the_k_point_error": true, "anisotropy_field_T": 6.4, "magnetic_hardness_parameter": 2.88, "bound_on_the_energy_product_kJ_per_m3": 29, "spin_magnetisation_T": 0.38, "orbital_moments_μB": {"spins along c": {"La": -0.016, "Fe": 0.049}, "spins along a": {"La": -0.019, "Fe": 0.05}}}, "ground_state": {"method": "r²SCAN", "program": "dft", "energy_above_hull_meV_per_atom": 250, "magnetic_order": "ferromagnetic"}, "notes_on_the_results": {"notes": ["Spin–orbit coupling is added to the collinear state by second variation. In r²SCAN the spin moments within atomic spheres are La −0.24, Fe 2.58, In −0.07 μB.", "The easy axis is c. Spins at right angles to it, along a, cost 0.364 meV per magnetic atom more, so K = 0.97 MJ/m³, to within about 0.05 from the k-points and how they are summed.", "In meV per magnetic atom, the energy along a less that along c is made of +0.357 from spin–orbit coupling in second variation with smearing, +0.035 from removing the smearing and −0.028 from the dipolar fields between the atoms (without a sample's shape). Half the change in each element's spin–orbit energy is La +0.240, Fe −0.062, In +0.174. That splits what two elements cause together equally between them, and would add up to the first part if second order were exact.", "Orbital moments are means over a site's atoms, projected on orthogonalised (Löwdin) atomic orbitals, in second variation, and positive where parallel to the atom's spin.", "The dipolar part is summed over the spin density of the run without spin–orbit coupling. It leaves out each atom's field on itself, taking an atom to be all the points that lie nearest to it. With touching spheres as the atoms, it would be −0.035 meV per magnetic atom, in place of −0.028.", "In its projected form, r²SCAN sees the spin density only along the direction that is being tested, so a tilt of the spins away from that direction has no exchange field. Symmetry lets the spins cant when they lie along some of these directions. The projected form leaves out the energy of that canting, which can exceed the whole anisotropy, and reverse its sign.", "The finest k-mesh has 6,075 points. The directions' energies are summed on it by tetrahedra, which have no smearing but converge more slowly with the k-mesh. The density, the spin and orbital moments and the elements' shares have a Gaussian smearing of 0.1 eV. The PAW data and the cutoff, of 561 eV, are the defaults of the DFT code.", "The remaining notes are on the crystal's structure and ground state.", "Another structure of this formula, one built by analogy with a form of La₂Ni₂In, in space group Pbam, lies 6 meV per atom below the crystal."]}, "run_times": {"this_property": ["r²SCAN single point (10 atoms, 225 k-points, spin-polarised): 72 s on 4 vCPUs (Intel Xeon).", "NumPy and SciPy, dipolar sum over the spin density: 17 s on 4 vCPUs (Intel Xeon).", "r²SCAN single point with force-theorem magnetic anisotropy, continued from the converged state, 2 runs (10 atoms, 225 k-points, spin-polarised): 12 min (1,800-point k-mesh for the non-self-consistent bands) and 22 min (6,075-point k-mesh for the non-self-consistent bands) on 4 vCPUs (Intel Xeon).", "Together these used 2.4 vCPU-hours."]}}